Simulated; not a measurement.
{"formula": "BaHg2Tl2", "space_group": "P4_2/mnm", "property": "orbital make-up of the electronic states", "method": {"name": "r²SCAN, with Löwdin's projections of the states", "program": "our DFT code", "known_error": "In our tests on 61 crystals, our DFT code and VASP agreed within 0.05 eV on a centre and 1 point on a share nine times in ten, but another choice of orbitals often changes a share by 10 to 60% of itself, and typically moves a centre by 0.1 eV, or by 0.3 for an early metal's d and 0.7 for a metal's p."}, "notes": ["Our DFT code projects the states on free atoms' orbitals, made orthogonal by Löwdin's method, and our own script averages over energy, so counts and shares are approximate.", "A shell's centre is the mean energy of the middle 80% of its filled states, over all its element's atoms, and its marks are the means around their 10% and 90% points. Its count includes its share of the bonds, so a formally empty shell has one too.", "Energies are from the Fermi level, and states are counted down to −17 eV. A shell may have gaps between its marks, so its centre is a mean and needn't be a level. Weight in a distant band can pull a mark far out, and the centre too.", "Densities of states are of both spins, and are converged to about 5%, except beside narrow peaks and in dips. Those at the Fermi level are averaged over about 0.1 eV, so beside a steep edge they take in its tail.", "The rest of the states lies in shells that aren't named, such as most elements' outer s, or in no orbital, as between the atoms. Most metals' empty p shells aren't projected on, so their neighbours' counts and shares take in part of that weight.", "The empty d shell of Ba is projected on for the shares, and not for the counts.", "The d shell of Ba is wide enough to take in part of the neighbours' states, so its weight at the Fermi level can be too high.", "These states are calculated without spin–orbit coupling, which would split Ba 5p, Hg 5d and Tl 6p."], "caution": "The crystal's structure or ground state is in some doubt; see the notes after the results.", "values": {"filled_shells": {"Ba 5p": {"electrons_per_atom": 6.0, "centre_eV": -14.39, "lower_mark_eV": -14.4, "upper_mark_eV": -14.3}, "Hg 5d": {"electrons_per_atom": 9.9, "centre_eV": -7.52, "lower_mark_eV": -8.2, "upper_mark_eV": -6.7}, "Tl 6s": {"electrons_per_atom": 1.6, "centre_eV": -6.05, "lower_mark_eV": -8.8, "upper_mark_eV": -2.6}, "Tl 6p": {"electrons_per_atom": 2.1, "centre_eV": -2.63, "lower_mark_eV": -8.0, "upper_mark_eV": -0.4}}, "states_at_the_fermi_level_per_eV_per_atom": 0.42, "mean_states_per_eV_per_atom_in_ranges_from_the_fermi_level": {"−1.5 to 0 eV": 0.52, "−0.3 to 0 eV": 0.49, "0 to 0.3 eV": 0.43, "0 to 1.5 eV": 0.46}, "shares_at_the_fermi_level_percent": {"Tl 6p": 38, "Ba 5d": 29, "Tl 6s": 5, "Hg 5d": 1, "the rest": 27}, "states_at_the_fermi_level_per_eV_per_atom_of_its_element": {"Ba 5d": 0.61, "Hg 5d": 0.011, "Tl 6s": 0.052, "Tl 6p": 0.41}}, "structure": {"cell": {"a": 10.844, "c": 5.186}, "sites": [["Ba", "4f", 0.1497, 0.1497, 0], ["Hg", "4f", 0.4042, 0.4042, 0], ["Hg", "4g", 0.1834, 0.8166, 0], ["Tl", "8i", 0.1397, 0.5332, 0]], "relaxed_in": "r²SCAN", "starting_structure": "a measured one from the Crystallography Open Database"}, "ground_state": {"method": "r²SCAN", "program": "our DFT code", "energy_above_hull_meV_per_atom": 0, "magnetic_order": "none"}, "notes_on_the_results": {"notes": ["Within 1.5 eV of the Fermi level the density of states, per eV and atom and averaged over about 0.1 eV, is highest (0.69) at +1.20 eV. Within 1.5 eV of the Fermi level it is lowest (0.38) at +0.65 eV.", "The remaining notes are on the crystal's structure and ground state.", "Its volume ends 5% larger than in the measured structure from which it began, which is beyond the usual error."]}, "run_times": {"this_property": ["Our DFT code, r²SCAN single point with density of states, 2 runs (20 atoms, 112 k-points, 468-point k-mesh for the density of states): 59 s each on 16 vCPUs (AMD EPYC).", "Of these, the runs added for the analysis of the shells (methods run: r²SCAN) used 16 vCPU-minutes.", "Of these, the runs added for the analysis of the Fermi level (methods run: r²SCAN) used 16 vCPU-minutes.", "A calculation may also rest on runs that weren't added for it."]}}